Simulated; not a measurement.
{"formula": "Ni3Ir", "space_group": "Cmmm", "property": "optical response and colour of a metal", "method": {"name": "r²SCAN", "program": "dft", "known_error": "In our tests on 21 metals, its reflectance near 633 nm missed the measured one by 4 percentage points in the median, but by 19 to 28 in copper, TiN and AuAl₂, and in an earlier test by 38 in VN."}, "notes": ["The spectrum is that of independent particles, without local fields or spin–orbit coupling. The free electrons' damping isn't calculated, but taken as 0.1 eV. The transitions between bands are smeared by 0.1 eV, and their lifetimes, which would smooth peaks and dips, are left out.", "A reflectance is a flat surface's at normal incidence, and the colour is that of its mirror reflection in daylight. They and ε are means over polarisations. The film is free-standing and has that mean ε, and the sunlight is AM1.5G. The sphere is far smaller than the wavelength, and a value for a range is a mean over photon energy.", "These are the figures of the magnetic order that is given, and can change much with that order. The plasma energy and colour can be far off if the moments are false.", "The lowest plasmon is taken as the first energy at which ε₁ rises through zero with an ε₂ under 2, or under 5 if that zero is sharp. The strongest peak of energy loss can lie far higher. Over 8 eV ε₁ often grazes zero, so the plasmon can be many eV wide, and another zero could have counted. Its energy hasn't been tested against measurement.", "The remaining notes are on the crystal's structure and ground state.", "r²SCAN can give a metal moments that are too large, or that the real one lacks, and can choose the wrong order."], "structure": {"cell": {"a": 5.099, "b": 7.168, "c": 2.56}, "sites": [["Ni", "2a", 0, 0, 0], ["Ni", "4f", 0.25, 0.25, 0.5], ["Ir", "2b", 0.5, 0, 0]], "relaxed_in": "r²SCAN", "starting_structure": "a calculated one from the Alexandria database"}, "values": {"unscreened_plasma_energy_of_free_electrons_eV": 6.24, "least_unscreened_plasma_energy_over_polarisations_eV": 5.59, "polarisation_of_plasmon_and_onset": "along c", "lowest_plasmon_eV": 16.42, "interband_onset_eV": null, "reflectance_percent": {"450 nm": 70, "550 nm": 69, "633 nm": 69, "650 nm": 69}, "permittivity_at_633_nm": {"ε1": -13, "ε2": 28}, "interband_ε2": {"0.5 eV": 111, "0.75 eV": 75, "1 eV": 54, "1.25 eV": 40, "1.5 eV": 35, "2 eV": 27, "3 eV": 13, "5 eV": 4.8}, "plasmonic_quality_−ε1/ε2_at_633_nm": 0.48, "colour_CIELAB": {"L*": 86, "a*": 0, "b*": -1, "C*": 1}, "sunlight_absorbed_by_an_opaque_piece_percent": 26, "daylight_through_a_10_nm_film_percent": 14, "width_of_hyperbolic_range_eV": 0.0, "absorption_of_a_small_sphere_in_water_um2_per_um3": {"400 to 700 nm": 10, "700 to 1350 nm": 2.9}, "mean_interband_ε2_from_800_to_2500_nm": 59}, "ground_state": {"method": "r²SCAN", "program": "dft", "energy_above_hull_meV_per_atom": 25, "magnetic_order": "ferromagnetic"}, "notes_on_the_results": {"notes": ["The free electrons' plasma energy is 6.24 eV (5.6 along a, 5.8 along b and 7.2 along c). The plasmon is given for light polarised along c, where the crystal conducts best. That polarisation's ε₁ first rises through zero at 8.79 eV, but with an ε₂ of 3.4 that is too damped to count as a plasmon. With such a loss a zero counts only if its width is under a fifth of its energy, and this one's width is more than that energy. The lowest zero that is sharp, or has little loss, is the plasmon at 16.42 eV.", "For light polarised along c, the ε₂ of the transitions between bands is already over 1 at 0.3 eV, the lowest energy that is looked at, so no onset is given. A clear window, in which it stays under 1 just above the plasmon, is looked for only where the plasmon lies under 5 eV.", "The absorption of a small sphere of it in water has no strong, clear peak between 0.5 and 5 eV, but rises to 107 μm² per μm³ by 5 eV. The sphere's plasmon needs ε₁ near −3.5 and a small ε₂.", "The remaining notes are on the crystal's structure and ground state.", "Another structure of this formula, one from Alexandria in space group Pnma, lies 10 meV per atom below the crystal."]}, "run_times": {"this_property": ["r²SCAN single point with independent-particle optics (4 atoms, 4,394 k-points, 75 bands, k·p interpolation between the k-points, spin-polarised): 80 s on 16 vCPUs (AMD EPYC)."]}}